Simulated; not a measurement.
{"material": "amorphous SiO₂/largely crystalline HfO₂ with an oxide layer of 75% P and 25% Pa", "family": "dipole layers between amorphous silica and largely crystalline hafnia", "design": {"dopant": "P", "codopant": "Pa", "share": 25}, "added_cations_1e14_per_cm2": {"P": 5.44, "Pa": 1.81}, "method": "Learned potentials made this structure. NEP89 quenched the two films, and PET-MAD relaxed them, and then, with every mass set to 25 u, melted the middle of the stack at 5000 K, held it at 3200 K for 4.5 ps, cooled it to 1400 K in 9 ps and then to 100 K, and relaxed it. r²SCAN at 500 eV (PAW, Γ point, dipole correction) then relaxed it for up to 12 steps, towards 0.12 eV/Å. Atoms tagged 0 stayed where the potentials put them, and those tagged 2 moved as one body. The undoped stacks' and crystalline oxides' values were calculated beforehand in the DFT code, with the same PAW files. A threshold shift is the vacuum step of a blank, which is the same stack with a layer of HfO₂, less this stack's. In trials with P alone, no chain of bonds joined the silica to the hafnia in 3 of 16 cells. The shift of such a cell is that of two separate faces with the oxide between them, and not of a bonded gate stack.", "check_against_measurements": "This method missed its check: for six elements, differences between mean shifts were 0.32 V off, where 0.25 was allowed and predicting no change gives 0.44. That supports a large change's direction, and not its size. The other quantities are unchecked. No measured shift was compared for P. No measured shift was compared for Pa.", "limits": "There is no silicon channel, gate metal or fixed charge, and the layer was put at the interface by hand. The potentials have no explicit long-range electrostatics. PET-MAD's energies favour large dipoles more than r²SCAN's do, so it probably exaggerates differences between layers. The slab's free faces can set its gap. The melt's height is fixed by an assumed volume for each oxide, which the added thickness mostly repeats.", "note": "This is one small glass. Its step scatters from glass to glass by 0.6 to 1.2 V, depending on the layer, so only the mean of many is a prediction. A state's shares are as the DFT code divides it among the atoms, and another division would give other shares.", "zero_of_the_shifts": "The blank only adds HfO₂ to HfO₂, which should shift nothing, yet its vacuum step lies 0.26 ± 0.05 V from that of the stack with no layer, for an unknown cause. So the zero of these shifts is unsure by about that much, and those from the blank were mostly more negative than the measured ones.", "threshold_shift_of_all_cells_V": {"mean": -0.594, "standard_error": 0.094, "cells": 126, "mean_from_the_stack_with_no_layer": -0.326}, "r2SCAN": {"vacuum_step_hafnia_less_silica_eV": -0.111, "slab_gap_eV": 2.031, "highest_filled_state_shares": {"O": 0.95, "Si": 0.0, "Hf": 0.05, "P": 0.0, "Pa": 0.0}, "lowest_empty_state_shares": {"O": 0.11, "Si": 0.0, "Hf": 0.0, "P": 0.0, "Pa": 0.89}, "threshold_shift_V": -0.857, "largest_force_left_eV_per_angstrom": 0.302, "dopants": {"P": {"effective_coordination_number": 3.91, "oxygen_bond_angstrom": 1.533, "share_of_its_oxygens_on_Si": 0.14, "share_of_its_oxygens_on_Hf": 0.41}, "Pa": {"effective_coordination_number": 5.28, "oxygen_bond_angstrom": 2.151, "share_of_its_oxygens_on_Si": 0.09, "share_of_its_oxygens_on_Hf": 0.27}}, "Si_O_Si_bridges": 46, "oxygens_on_one_Si": 4, "O_O_bonds": 0}, "structure_from_the_learned_potentials": {"cell_angstrom": [10.5, 10.5, 31.0], "elements": "O O O Si O O Si O O Si Si Si O O Si Si O Si O Si O Si Si Si O O Si O Si O O O Si Si O O Si O O Si O O Si O O O O O O O O O O Si O Si Si O O Si O O O O O O O O Si O O O O Hf Hf O O O O O O O O Hf Hf O O Hf O O O Hf O O O O Hf Hf O O O O Hf O Hf O O O Hf O Hf Hf O O O O O Hf Hf Hf O O O Hf Hf O O Hf O Hf O O O Hf O Hf O O O O Hf O Hf O O O O P O Pa P O Pa O O O O O O O P O P O O O O O P O O P", "tags": "0110111100111100010000100000110111010111101111010000110011100111100010102121122122212112121111111122221112222122121112211221221112222211211222111111111111111111111111111111", "positions_angstrom": [[9.99, 1.163, 5.688], [6.154, 1.254, 11.045], [3.87, 8.393, 13.446], [6.334, 0.602, 7.478], [10.285, 8.041, 9.679], [7.603, 5.301, 13.087], [8.65, 4.848, 11.976], [0.868, 7.353, 12.154], [8.33, 4.993, 8.181], [7.31, 4.896, 9.445], [10.218, 1.612, 9.59], [5.986, 7.833, 10.082], [6.906, 9.113, 10.743], [0.078, 2.955, 10.449], [10.016, 8.405, 8.069], [2.273, 7.023, 7.298], [2.165, 5.665, 6.4], [7.176, 6.479, 14.104], [5.89, 4.426, 8.764], [10.462, 2.546, 6.477], [2.137, 4.033, 8.469], [7.879, 7.685, 6.255], [3.399, 4.314, 12.088], [8.198, 4.75, 6.564], [9.816, 9.944, 7.568], [5.176, 10.099, 6.926], [4.969, 8.501, 7.148], [7.59, 0.715, 6.46], [4.687, 1.571, 11.742], [6.898, 6.494, 9.82], [8.616, 7.689, 7.692], [4.505, 3.113, 12.313], [0.53, 3.092, 12.01], [0.052, 6.87, 10.778], [2.608, 6.528, 8.823], [7.863, 4.12, 10.733], [9.007, 10.452, 6.243], [1.862, 3.914, 12.415], [3.453, 4.7, 10.526], [7.264, 0.219, 10.38], [1.516, 7.977, 14.537], [3.49, 7.952, 6.704], [4.521, 7.063, 12.822], [7.788, 7.979, 13.956], [8.798, 0.936, 10.241], [2.273, 9.881, 12.09], [8.546, 9.016, 5.491], [9.744, 3.853, 12.662], [6.987, 0.029, 8.843], [0.841, 7.789, 7.347], [8.214, 6.169, 5.721], [1.482, 3.083, 6.116], [4.989, 7.42, 11.31], [3.392, 9.897, 13.279], [6.249, 7.796, 6.41], [5.566, 3.624, 7.365], [2.266, 5.175, 9.572], [5.627, 6.683, 13.913], [0.982, 1.57, 12.37], [2.477, 4.132, 6.885], [10.492, 2.224, 8.06], [9.199, 6.246, 11.362], [0.92, 0.537, 9.958], [3.313, 1.387, 10.83], [3.618, 5.712, 12.863], [5.664, 2.043, 7.678], [4.088, 3.887, 6.737], [4.992, 8.235, 8.737], [1.866, 0.713, 11.272], [6.736, 4.058, 6.317], [0.872, 5.573, 10.29], [9.41, 3.754, 6.134], [3.559, 0.371, 23.495], [8.492, 0.507, 21.314], [2.147, 5.628, 23.98], [4.566, 7.891, 20.506], [2.256, 0.328, 19.78], [8.768, 2.129, 25.46], [8.77, 9.125, 25.461], [2.382, 9.254, 21.836], [1.032, 0.378, 23.695], [6.283, 3.88, 23.695], [0.71, 9.129, 25.507], [4.119, 3.869, 19.673], [10.063, 0.378, 25.087], [7.651, 5.66, 21.884], [7.88, 0.188, 19.352], [2.148, 9.128, 23.98], [1.976, 3.789, 19.776], [8.768, 5.63, 25.462], [9.857, 2.395, 21.126], [8.49, 3.864, 21.266], [5.488, 3.993, 18.16], [10.33, 0.074, 20.692], [4.377, 1.87, 19.791], [0.073, 7.52, 20.794], [1.136, 9.179, 20.248], [5.694, 0.459, 19.082], [8.811, 7.372, 23.502], [3.518, 9.126, 25.453], [8.811, 0.373, 23.504], [0.709, 2.129, 25.508], [1.083, 1.994, 20.243], [9.911, 5.079, 20.454], [8.842, 10.077, 17.655], [6.284, 0.38, 23.694], [3.558, 3.875, 23.497], [1.03, 3.878, 23.692], [4.811, 7.378, 25.082], [10.346, 9.104, 18.336], [7.399, 9.129, 23.988], [2.146, 2.129, 23.98], [5.0, 4.694, 21.174], [5.957, 2.128, 25.508], [4.721, 9.494, 18.302], [2.01, 7.799, 19.015], [7.451, 2.134, 21.887], [4.811, 0.377, 25.08], [10.063, 3.877, 25.086], [1.225, 5.764, 19.94], [2.336, 1.96, 21.835], [1.033, 7.377, 23.694], [6.284, 7.38, 23.697], [4.084, 6.396, 21.555], [4.811, 3.878, 25.081], [5.958, 5.628, 25.509], [10.16, 6.388, 14.26], [4.163, 7.627, 18.556], [6.655, 1.828, 17.818], [7.398, 2.129, 23.987], [3.516, 2.126, 25.45], [3.518, 5.629, 25.452], [0.711, 5.627, 25.506], [10.063, 7.377, 25.086], [7.963, 9.12, 21.893], [8.692, 7.302, 21.371], [3.56, 7.374, 23.495], [5.504, 10.472, 20.976], [8.488, 6.53, 17.931], [8.808, 3.876, 23.504], [7.398, 5.629, 23.989], [5.958, 9.13, 25.508], [3.61, 0.401, 21.372], [9.396, 8.74, 15.851], [3.137, 7.349, 16.748], [7.515, 3.526, 19.517], [0.523, 2.153, 18.21], [6.868, 3.307, 18.138], [3.935, 1.181, 16.629], [9.352, 5.295, 16.404], [8.749, 9.097, 14.469], [9.961, 8.842, 13.432], [1.262, 7.947, 16.862], [7.486, 7.679, 19.791], [4.572, 0.44, 12.898], [8.158, 10.427, 14.385], [1.989, 10.001, 16.897], [2.16, 5.873, 21.749], [9.673, 1.025, 16.504], [2.766, 0.011, 14.645], [7.285, 7.409, 18.308], [7.851, 3.858, 17.098], [0.262, 2.065, 16.727], [7.597, 5.965, 15.55], [1.562, 1.708, 15.912], [3.418, 5.811, 19.442], [0.573, 5.906, 17.631], [7.356, 8.723, 17.504], [0.394, 7.565, 13.626], [10.382, 3.391, 16.066], [5.945, 6.76, 18.031], [2.715, 0.591, 16.089]]}, "structure_after_r2SCAN": {"cell_angstrom": [10.5, 10.5, 31.0], "elements": "O O O Si O O Si O O Si Si Si O O Si Si O Si O Si O Si Si Si O O Si O Si O O O Si Si O O Si O O Si O O Si O O O O O O O O O O Si O Si Si O O Si O O O O O O O O Si O O O O Hf Hf O O O O O O O O Hf Hf O O Hf O O O Hf O O O O Hf Hf O O O O Hf O Hf O O O Hf O Hf Hf O O O O O Hf Hf Hf O O O Hf Hf O O Hf O Hf O O O Hf O Hf O O O O Hf O Hf O O O O P O Pa P O Pa O O O O O O O P O P O O O O O P O O P", "tags": "0110111100111100010000100000110111010111101111010000110011100111100010102121122122212112121111111122221112222122121112211221221112222211211222111111111111111111111111111111", "positions_angstrom": [[9.99, 1.163, 5.688], [6.135, 1.211, 11.054], [3.8, 8.335, 13.374], [6.334, 0.602, 7.478], [10.297, 8.042, 9.679], [7.583, 5.37, 13.059], [8.642, 4.871, 11.979], [0.922, 7.242, 12.156], [8.33, 4.993, 8.181], [7.31, 4.896, 9.445], [10.204, 1.611, 9.586], [5.991, 7.822, 10.076], [6.911, 9.096, 10.731], [0.071, 2.954, 10.439], [10.016, 8.405, 8.069], [2.273, 7.023, 7.298], [2.165, 5.665, 6.4], [7.22, 6.501, 14.168], [5.89, 4.426, 8.764], [10.462, 2.546, 6.477], [2.137, 4.033, 8.469], [7.879, 7.685, 6.255], [3.412, 4.29, 12.096], [8.198, 4.75, 6.564], [9.816, 9.944, 7.568], [5.176, 10.099, 6.926], [4.969, 8.501, 7.148], [7.59, 0.715, 6.46], [4.662, 1.526, 11.733], [6.909, 6.496, 9.795], [8.616, 7.689, 7.692], [4.485, 3.063, 12.293], [0.53, 3.1, 11.995], [0.067, 6.856, 10.771], [2.608, 6.528, 8.823], [7.854, 4.13, 10.74], [9.007, 10.452, 6.243], [1.852, 3.943, 12.41], [3.436, 4.71, 10.54], [7.26, 0.203, 10.382], [1.584, 7.621, 14.599], [3.49, 7.952, 6.704], [4.565, 7.039, 12.824], [7.909, 7.973, 14.163], [8.788, 0.938, 10.238], [2.222, 9.844, 12.027], [8.546, 9.016, 5.491], [9.728, 3.843, 12.649], [6.987, 0.029, 8.843], [0.841, 7.789, 7.347], [8.214, 6.169, 5.721], [1.482, 3.083, 6.116], [5.007, 7.382, 11.299], [3.327, 9.838, 13.224], [6.249, 7.796, 6.41], [5.566, 3.624, 7.365], [2.261, 5.174, 9.571], [5.695, 6.83, 13.932], [1.002, 1.581, 12.343], [2.477, 4.132, 6.885], [10.492, 2.224, 8.06], [9.199, 6.252, 11.336], [0.9, 0.534, 9.931], [3.304, 1.352, 10.797], [3.743, 5.642, 12.903], [5.664, 2.043, 7.678], [4.088, 3.887, 6.737], [4.992, 8.235, 8.737], [1.852, 0.7, 11.238], [6.736, 4.058, 6.317], [0.843, 5.548, 10.241], [9.41, 3.754, 6.134], [3.943, 0.082, 23.718], [8.9, 0.233, 21.56], [2.53, 5.339, 24.203], [4.902, 7.656, 20.697], [2.642, 0.054, 19.977], [9.151, 1.84, 25.682], [9.153, 8.836, 25.684], [2.729, 8.961, 22.025], [1.415, 0.09, 23.918], [6.666, 3.591, 23.918], [1.093, 8.84, 25.73], [4.469, 3.6, 19.936], [10.447, 0.089, 25.31], [8.036, 5.38, 22.1], [8.26, -0.054, 19.591], [2.531, 8.839, 24.203], [2.338, 3.523, 20.012], [9.152, 5.341, 25.685], [10.221, 2.102, 21.35], [8.853, 3.586, 21.461], [5.801, 3.733, 18.407], [10.717, -0.217, 20.896], [4.775, 1.607, 20.028], [0.481, 7.265, 21.061], [1.511, 8.913, 20.403], [6.092, 0.18, 19.356], [9.194, 7.084, 23.725], [3.901, 8.837, 25.676], [9.195, 0.085, 23.727], [1.092, 1.84, 25.731], [1.454, 1.713, 20.472], [10.323, 4.806, 20.696], [9.169, 9.881, 17.854], [6.667, 0.092, 23.917], [3.942, 3.586, 23.72], [1.414, 3.589, 23.915], [5.194, 7.089, 25.304], [10.719, 8.942, 18.459], [7.783, 8.84, 24.21], [2.529, 1.84, 24.202], [5.394, 4.453, 21.398], [6.34, 1.84, 25.731], [5.046, 9.274, 18.536], [2.259, 7.446, 19.122], [7.821, 1.86, 22.079], [5.194, 0.088, 25.303], [10.447, 3.589, 25.309], [1.652, 5.528, 20.322], [2.704, 1.677, 22.051], [1.416, 7.088, 23.917], [6.668, 7.091, 23.919], [4.524, 6.172, 21.794], [5.194, 3.589, 25.304], [6.341, 5.339, 25.732], [10.1, 6.208, 14.145], [4.472, 7.401, 18.734], [6.992, 1.576, 18.033], [7.781, 1.84, 24.209], [3.9, 1.837, 25.673], [3.901, 5.34, 25.674], [1.094, 5.338, 25.729], [10.447, 7.088, 25.309], [8.339, 8.826, 22.094], [9.087, 7.021, 21.607], [3.944, 7.085, 23.718], [5.854, 10.162, 21.217], [8.752, 6.239, 17.926], [9.192, 3.588, 23.727], [7.782, 5.34, 24.211], [6.341, 8.842, 25.731], [3.966, 0.104, 21.602], [9.601, 8.734, 15.943], [3.499, 7.247, 16.887], [7.936, 3.309, 19.642], [0.861, 1.807, 18.448], [7.185, 3.065, 18.319], [4.243, 1.005, 16.248], [9.411, 5.072, 16.258], [8.943, 9.075, 14.571], [10.108, 8.708, 13.51], [1.615, 7.839, 16.914], [7.96, 7.306, 19.951], [4.508, 0.394, 12.882], [8.435, 10.424, 14.372], [2.371, 9.883, 16.964], [2.584, 5.598, 22.029], [9.907, 0.892, 16.695], [2.624, -0.137, 14.593], [7.636, 7.139, 18.478], [8.036, 3.663, 17.182], [0.526, 1.885, 16.981], [7.593, 5.813, 15.562], [1.786, 1.605, 16.074], [3.779, 5.563, 19.688], [0.661, 5.954, 16.966], [7.694, 8.504, 17.764], [0.448, 7.368, 13.646], [10.65, 3.276, 16.483], [6.257, 6.546, 18.259], [2.921, 0.458, 16.018]]}, "run_times": ["melt and quench of 2 cells with the learned potential PET-MAD, 64 runs (172 atoms): 2,131 to 17,304 s each on 4 vCPUs (AMD EPYC, Intel Xeon).", "r²SCAN relaxation, 128 runs (172 atoms): 285 to 2,963 s each on 16 vCPUs (AMD EPYC, Intel Xeon).", "HSE06 single point, 4 runs (172 atoms): 396 to 627 s each on 16 vCPUs (AMD EPYC)."]}